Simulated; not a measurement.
{"formula": "NbP3O9", "space_group": "Cc", "property": "refractive index and optical absorption", "method": {"name": "r²SCAN by independent particles, moved to HSE06's gap, without excitons, local fields, phonons or spin–orbit coupling", "program": "dft", "known_error": "We have no test on magnets, and in our tests on 54 other crystals with direct gaps over 1.2 eV, it missed the refractive index measured below the gap by 3% on average."}, "notes": ["The onsets share the error of HSE06's gap. In our one test on a magnet of a 4d or 5d metal HSE06's gap was about 2 eV wider than the measured one, and in 44 magnetic insulators of 3d metals it missed by 0.7 eV on average.", "Coordinates of k are in the reciprocal axes of the conventional cell.", "The remaining notes are on the crystal's structure and ground state.", "r²SCAN can choose the wrong magnetic order, or give one to a crystal that really has none."], "caution": "Some of these results are doubtful; see the notes after them.", "values": {"refractive_index_at_long_wavelengths": 1.65, "electronic_permittivity": 2.74, "refractive_index_at_589_nm": 1.86, "refractive_index_at_589_nm_by_polarisation": {"along b": 1.74, "at 6° from c": 1.81, "nearly perpendicular to the bc plane": 2.01}, "birefringence_at_long_wavelengths": 0.046, "birefringence_at_589_nm": 0.265, "abbe_number": null, "onset_of_direct_absorption_at_1_per_μm_eV": 2.13, "onset_above_band_gap_eV": 0.08, "onset_of_direct_absorption_at_10_per_μm_eV": 2.22, "direct_absorption_at_589_nm_per_μm": 0.56, "efficiency_of_an_ideal_solar_cell_0.5_μm_thick_by_direct_absorption_percent": 9.1}, "structure": {"cell": {"a": 13.776, "b": 6.635, "c": 9.736, "beta": 127.55}, "sites": [["Nb", "4a", 0, 0.2377, 0], ["P", "4a", 0.1443, 0.4126, 0.8256], ["P", "4a", 0.2569, 0.0681, 0.7661], ["P", "4a", 0.3553, 0.3983, 0.6715], ["O", "4a", 0.045, 0.339, 0.8303], ["O", "4a", 0.1085, 0.479, 0.1658], ["O", "4a", 0.1398, 0.0159, 0.1109], ["O", "4a", 0.2347, 0.2325, 0.863], ["O", "4a", 0.2323, 0.4437, 0.4853], ["O", "4a", 0.3239, 0.1809, 0.7022], ["O", "4a", 0.346, 0.0771, 0.4025], ["O", "4a", 0.3697, 0.462, 0.3032], ["O", "4a", 0.461, 0.3802, 0.668]], "relaxed_in": "r²SCAN", "starting_structure": "a calculated one from the Alexandria database"}, "ground_state": {"method": "r²SCAN", "program": "dft", "energy_above_hull_meV_per_atom": 76, "magnetic_order": "ferromagnetic", "kind_of_order_is_decided_in_this_method": false}, "notes_on_the_results": {"notes": ["Every transition is moved up by 1.40 eV, which makes the least direct gap 2.05 eV, as in HSE06. That is also its band gap.", "The transition across r²SCAN's least direct gap, at the zone-boundary point k = (1, 0, 0), is forbidden or nearly so: its Kane energy 2|p|²/m is under 0.01 eV. No transition at that point up to 3.0 eV higher has a mean Kane energy of 1 eV.", "The polarisations' onsets lie close together: their spread, from where one reaches 1 per μm to where all do, is 0.05 eV.", "Up to 9 eV, the mean ε₂, smoothed by 0.1 eV, has peaks of 0.90 at 2.3 eV, 0.16 at 5.1 eV, 0.85 at 6.9 eV and 0.84 at 7.8 eV.", "Light of 589 nm lies above the direct gap, so the index there is the real part of a complex one, which we haven't tested and which can change fast with the wavelength. The mean index doesn't rise from 656 nm to 486, where it is 1.72 and 1.55, so it has no Abbe number.", "Sunlight (AM1.5G) offers 13.6 mA/cm² above the band gap of 2.05 eV, of which a film 500 nm thick on a mirror, with no reflection at its front, absorbs 5.8. With only the radiative loss of a perfect absorber with that gap, a film's efficiency would be 9.1%. That is as uncertain as the absorption near the edge.", "The shift exceeds the gap that it corrects, so the strength of the absorption near the edge is uncertain. Where that absorption is strong, the index is uncertain too, even at long wavelengths. In a magnet one shift for all transitions is crude, and those within an ion's own shell, which colour many such crystals, are missing.", "The remaining notes are on the crystal's structure and ground state.", "The magnetic order is undecided, since the lowest states are too close to rank with confidence.", "The gap depends on the order: in r²SCAN and on the same k-points, another state, with opposed spins and no net moment, has a gap that is 0.08 eV wider.", "Without a U, the gap in r²SCAN of a compound with moments on an open d shell can be several times too narrow."]}, "run_times": {"this_property": ["HSE06 single point with band energies (26 atoms, 30 k-points, bands at 5 k-points, spin-polarised): 1.9 min on 16 vCPUs (AMD EPYC).", "r²SCAN single point with independent-particle optics (26 atoms, 144 k-points, 171 bands, k·p interpolation between the k-points, spin-polarised): 2.0 min on 16 vCPUs (AMD EPYC).", "r²SCAN single point with independent-particle optics (26 atoms, 144 k-points, 1 k-point for the optics, 44 empty bands, spin-polarised): 1.7 min on 16 vCPUs (AMD EPYC).", "Together these used 89 vCPU-minutes."]}}